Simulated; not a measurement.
{"formula": "Np2PuO6", "space_group": "Immm", "property": "magnetic ordering temperature, exchange couplings and magnons", "method": {"name": "r²SCAN+U (U = 1 eV on Np and 1 eV on Pu) fit to collinear orders' energies, with a classical Monte Carlo", "program": "The DFT code and UppASD 6.0.2", "known_error": "Our tests had too few crystals with such spins to give its error."}, "notes": ["These values belong to the calculated collinear order, which may well not be the real one, and another order would have others.", "Because of the f moments of Np and Pu, none of the figures below is given as a value.", "The couplings are from the energies of collinear orders, with the relaxed crystal held. 29 runs were made, in cells of up to 18 atoms. The k-meshes have 36 to 72 points. The order's distortion, which is averaged out of the structure, is left out of these runs too. It lowers the calculated order, so the model can understate that order's stability and its ordering temperature.", "The Curie–Weiss temperature is much rougher than an ordering temperature, and can have the wrong sign where couplings compete.", "With a U the couplings and magnons may still be too strong. Classical spins order too low, which can hide that in the temperature.", "The remaining notes are on the crystal's structure and ground state.", "The ground state's moments on neptunium and plutonium are the spins alone, without the orbital moments that spin–orbit coupling brings. The real moments on neptunium and plutonium, and their order, may be quite different, or they may vanish.", "r²SCAN+U can choose the wrong magnetic order, or give one to a crystal that really has none."], "caution": "Some of these results are doubtful; see the notes after them.", "structure": {"cell": {"a": 3.831, "b": 5.433, "c": 11.536}, "sites": [["Np", "4i", 0, 0, 0.3334], ["Pu", "2a", 0, 0, 0], ["O", "4h", 0, 0.2519, 0.5], ["O", "8l", 0, 0.2507, 0.1665]], "relaxed_in": "r²SCAN+U (U = 1 eV on Np and 1 eV on Pu)", "starting_structure": "a calculated one from the Alexandria database"}, "values": {"neel_temperature_K": null}, "ground_state": {"method": "r²SCAN+U", "program": "dft", "energy_above_hull_meV_per_atom": 2, "magnetic_order": "antiferromagnetic"}, "notes_on_the_results": {"notes": ["They are fitted to E = −Σ J e·e over pairs of unit vectors, so a positive J favours parallel spins. There are 18 couplings, out to 7.7 Å, which take in those of longer bonds. Of the couplings, 1 is too small to tell from none, and taken as none. The fit has no separate term for 6 bonds within that reach, the shortest at 6.64 Å, so their couplings are either missing or taken in by others. The model lacks a coupling between spins two steps apart along a row of neighbours, at 7.7 Å, which no order in a merely doubled cell can show. The fit misses the energies by 0.02 meV per spin, where those energies span 6.6 meV per spin. The spins are Np 3.0 and Pu 4.0 μB, by the orders' net moments. Spin–orbit coupling is left out, and the functional describes the f moments of Np and Pu badly, so what follows may be far from the truth. One of the orders lies 1.8 meV per spin below the calculated order.", "The chief couplings in meV, each with the first atom's number of such neighbours and how their spins lie: Pu–Pu +1.97 (2 at 3.83 Å, parallel), +0.14 (2 at 5.43 Å, opposed), −0.05 (8 at 6.65 Å, half opposed), −0.02 (4 at 6.65 Å, opposed); Np–Np +0.95 (2 at 3.84 Å, parallel), +0.85 (4 at 3.84 Å, half opposed), +0.70 (1 at 3.84 Å, opposed), −0.08 (2 at 5.43 Å, opposed), −0.04 (2 at 5.43 Å, opposed), +0.08 (2 at 6.65 Å, parallel), +0.01 (4 at 6.65 Å, opposed), +0.09 (4 at 7.68 Å, parallel); Np–Pu +0.75 (4 at 3.84 Å, half opposed), +0.72 (1 at 3.84 Å, parallel), +0.41 (2 at 5.43 Å, parallel), −0.33 (2 at 6.66 Å, opposed), −0.15 (4 at 7.68 Å, opposed).", "All of one atom's couplings add up to: Np +4.72, Pu +9.33 meV. In such a sum each counts as positive where it favours this order. In the model, parallel spins lie 1.8 meV per spin below this order, with the structure held.", "Cooled in UppASD, the model ends in another collinear order, 1.8 meV per spin below this order. That gain is 36.9% of the cooled state's energy. In that state the Np–Np pairs at 3.84 Å that are opposed in this order have a mean cosine of +1.00, and the Np–Pu pairs at 3.84 Å that are opposed in this order have a mean cosine of +1.00.", "In a classical Monte Carlo (UppASD) the cooled state orders at 27 K, against 38 K in mean field. That state isn't the collinear order that was calculated. The Curie–Weiss temperature is +38 K for these classical spins.", "With the same couplings, quantum spins that all had one S would have mean-field and Curie–Weiss temperatures (S + 1)/S times as large as these classical ones. But the model's moments differ in size, and if the real spins do too, no such factor holds.", "The remaining notes are on the crystal's structure and ground state.", "An order of the f orbitals strains the crystal by up to 0.3% and shifts atoms by up to 0.02 Å, which is averaged out in the structure that is given."]}, "run_times": {"this_property": ["r²SCAN+U single point, 29 runs (spin-polarised): from 43 s (9 atoms, 72 k-points) to 5.1 min (18 atoms, 36 k-points) on 4 vCPUs (Intel Xeon), summing to 70 min.", "UppASD, classical Heisenberg Monte Carlo temperature scan with the model's ground state (6 spins and 110 couplings per cell, supercells of some thousands of spins): 66 s on 16 vCPUs (AMD EPYC).", "Together these used 5.0 vCPU-hours."]}}